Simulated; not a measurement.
{"material": "amorphous SiO₂/largely crystalline HfO₂ with an oxide layer of 75% Yb and 25% Be", "family": "dipole layers between amorphous silica and largely crystalline hafnia", "design": {"dopant": "Be", "codopant": "Yb", "share": 75}, "added_cations_1e14_per_cm2": {"Be": 1.81, "Yb": 5.44}, "method": "Learned potentials made this structure. NEP89 quenched the two films, and PET-MAD relaxed them, and then, with every mass set to 25 u, melted the middle of the stack at 5000 K, held it at 3200 K for 4.5 ps, cooled it to 1400 K in 9 ps and then to 100 K, and relaxed it. r²SCAN in VASP at 420 eV (PAW, Γ point, dipole correction) then relaxed it for up to 12 steps, towards 0.12 eV/Å. Atoms tagged 0 stayed where the potentials put them, and those tagged 2 moved as one body. A threshold shift is the vacuum step of a blank, which is the same stack with a layer of HfO₂, less this stack's. The learned potential is poor for open 4f shells, so it melted Lu in place of Yb, and only the DFT relaxation tells the two apart. There Yb is trivalent, with its 4f electrons held in the core, so their levels are left out of the gap. Our DFT code has no PAW file of Eu, Gd or Yb with 4f in the core, so VASP calculated these cells. The undoped ones are our DFT code's.", "check_against_measurements": "This method missed its check: for six elements, differences between mean shifts were 0.32 V off, where 0.25 was allowed and predicting no change gives 0.44. That supports a large change's direction, and not its size. The other quantities are unchecked. No measured shift was compared for Be. No measured shift was compared for Yb.", "limits": "There is no silicon channel, gate metal or fixed charge, and the layer was put at the interface by hand. The potentials have no explicit long-range electrostatics. PET-MAD's energies favour large dipoles more than r²SCAN's do, so it probably exaggerates differences between layers. The slab's free faces can set its gap. The melt's height is fixed by an assumed volume for each oxide, which the added thickness mostly repeats.", "note": "This is one small glass. Its step scatters from glass to glass by 0.6 to 1.2 V, depending on the layer, so only the mean of many is a prediction. A state's shares are of its weight inside VASP's PAW spheres, and another division would give other shares.", "zero_of_the_shifts": "The blank only adds HfO₂ to HfO₂, which should shift nothing, yet its vacuum step lies 0.26 ± 0.05 V from that of the stack with no layer, for an unknown cause. So the zero of these shifts is unsure by about that much, and those from the blank were mostly more negative than the measured ones.", "threshold_shift_of_all_cells_V": {"mean": -0.31, "standard_error": 0.082, "cells": 125, "mean_from_the_stack_with_no_layer": -0.051}, "r2SCAN": {"vacuum_step_hafnia_less_silica_eV": -1.165, "slab_gap_eV": 4.26, "highest_filled_state_shares": {"O": 0.85, "Si": 0.0, "Hf": 0.02, "Yb": 0.13, "Be": 0.0}, "lowest_empty_state_shares": {"O": 0.14, "Si": 0.0, "Hf": 0.86, "Yb": 0.0, "Be": 0.0}, "threshold_shift_V": 0.158, "largest_force_left_eV_per_angstrom": 0.247, "dopants": {"Be": {"effective_coordination_number": 2.88, "oxygen_bond_angstrom": 1.523, "share_of_its_oxygens_on_Si": 0.83, "share_of_its_oxygens_on_Hf": 0.0}, "Yb": {"effective_coordination_number": 5.53, "oxygen_bond_angstrom": 2.216, "share_of_its_oxygens_on_Si": 0.54, "share_of_its_oxygens_on_Hf": 0.5}}, "Si_O_Si_bridges": 40, "oxygens_on_one_Si": 16, "O_O_bonds": 0}, "structure_from_the_learned_potentials": {"cell_angstrom": [10.5, 10.5, 29.0], "elements": "O Si O Si O O O O O O Si O Si O O O O Si O Si O O O Si O O Si O O O O Si Si Si O O Si O Si O O O O O O O Si Si Si O Si O Si Si O Si O O O O Si O Si Si O O O O O O Si O O Hf O O Hf Hf Hf Hf O Hf O O Hf O Hf Hf Hf Hf O Hf O O O Hf O O Hf Hf O O O O O O O O O O O Hf Hf O O O O O Hf O Hf Hf O Hf Hf O O O Hf O O O O O O O Hf O O O O O O O O Yb O O Yb O O Yb O O Yb Be O O O Yb Be O Yb", "tags": "0111001110100100101001000110011000001110001100011101000001111011111110112112122221121222211112211221122221221212112122212112111222211211111212111111111111111111111", "positions_angstrom": [[3.092, 1.121, 7.718], [1.228, 8.892, 10.555], [5.264, 6.029, 10.114], [7.108, 10.369, 10.794], [2.183, 6.984, 5.927], [3.866, 6.94, 7.968], [1.712, 2.364, 9.531], [0.075, 7.679, 10.319], [8.375, 0.008, 11.727], [9.058, 6.115, 8.636], [5.442, 10.272, 13.317], [5.565, 9.463, 7.56], [1.804, 0.98, 8.684], [5.806, 4.434, 12.167], [3.583, 2.873, 5.904], [0.832, 9.074, 6.566], [9.741, 2.147, 10.13], [8.568, 6.41, 7.126], [1.746, 10.027, 9.477], [7.041, 9.083, 8.121], [3.903, 4.361, 8.201], [0.276, 4.755, 9.858], [1.005, 6.893, 8.239], [4.42, 4.039, 6.687], [9.868, 6.897, 6.236], [6.399, 6.822, 12.826], [6.406, 1.705, 14.442], [9.535, 0.22, 5.557], [8.294, 2.97, 8.187], [2.369, 0.843, 14.784], [5.741, 10.227, 11.732], [8.001, 0.454, 6.09], [0.483, 0.132, 6.292], [3.167, 1.306, 6.113], [6.786, 10.088, 5.352], [8.024, 4.979, 6.503], [2.538, 6.474, 11.586], [3.983, 6.36, 12.411], [7.321, 3.894, 12.364], [7.524, 7.674, 7.368], [7.779, 2.079, 5.912], [0.487, 0.898, 7.739], [7.066, 9.103, 9.739], [8.365, 4.954, 12.97], [7.997, 10.326, 7.619], [5.934, 3.531, 6.894], [3.774, 6.914, 6.323], [8.173, 2.446, 9.712], [0.556, 3.211, 10.315], [2.494, 8.03, 11.066], [7.532, 3.424, 6.835], [1.394, 5.766, 12.401], [3.947, 5.738, 9.074], [5.308, 9.598, 5.963], [4.627, 8.132, 5.612], [0.841, 7.464, 6.715], [4.285, 0.281, 5.545], [7.111, 1.232, 9.858], [6.878, 7.508, 15.45], [0.686, 9.87, 11.747], [0.705, 1.015, 14.974], [4.343, 5.45, 5.859], [10.495, 6.314, 9.363], [5.453, 5.973, 11.765], [7.791, 3.514, 10.863], [10.181, 6.761, 14.965], [0.783, 2.99, 11.882], [2.76, 5.661, 10.163], [6.806, 0.133, 14.172], [1.712, 0.873, 5.481], [1.295, 7.329, 14.914], [6.332, 2.145, 15.949], [3.722, 3.062, 21.641], [6.258, 8.059, 17.533], [9.898, 4.664, 18.882], [8.923, 8.309, 23.596], [1.352, 8.174, 18.175], [10.22, 3.057, 23.224], [2.308, 8.31, 22.123], [4.972, 3.058, 23.225], [6.443, 10.058, 21.833], [6.307, 1.398, 17.97], [7.402, 10.012, 17.927], [8.972, 6.557, 21.638], [8.776, 10.149, 19.455], [8.922, 1.311, 23.595], [10.22, 6.557, 23.223], [10.221, 10.057, 23.224], [7.557, 1.308, 22.12], [6.384, 4.73, 17.143], [2.542, 8.299, 19.94], [3.666, 2.936, 19.446], [5.024, 1.308, 19.596], [8.972, 10.057, 21.638], [3.674, 8.311, 23.599], [8.772, 3.153, 19.515], [4.576, 8.024, 16.477], [3.673, 4.814, 23.6], [2.307, 4.811, 22.124], [3.814, 6.6, 19.45], [5.09, 8.45, 19.242], [0.864, 4.808, 23.646], [3.673, 1.311, 23.598], [8.923, 4.81, 23.596], [1.195, 6.56, 21.835], [2.502, 6.472, 17.972], [8.973, 3.058, 21.637], [6.116, 8.307, 23.644], [7.61, 1.319, 19.916], [6.445, 3.057, 21.835], [0.091, 9.7, 18.817], [4.971, 10.057, 23.225], [1.16, 1.127, 18.321], [7.654, 6.465, 17.831], [6.116, 1.308, 23.646], [7.633, 3.111, 17.889], [1.194, 3.058, 21.836], [1.194, 10.06, 21.836], [7.558, 4.808, 22.12], [8.029, 8.303, 19.967], [2.307, 1.309, 22.124], [8.79, 6.429, 19.497], [10.206, 7.094, 18.194], [7.557, 8.308, 22.121], [3.95, 10.093, 19.412], [1.529, 8.402, 16.159], [5.335, 6.09, 18.287], [3.722, 10.059, 21.64], [4.971, 6.557, 23.224], [6.443, 6.558, 21.833], [3.723, 6.561, 21.64], [7.64, 4.831, 20.083], [4.871, 0.086, 17.368], [0.865, 8.308, 23.648], [2.347, 2.776, 17.921], [2.485, 1.224, 20.001], [8.143, 6.416, 14.35], [3.027, 4.783, 20.0], [8.045, 5.025, 15.711], [0.865, 1.307, 23.648], [3.031, 3.387, 14.494], [6.116, 4.807, 23.646], [7.237, 2.607, 13.379], [2.495, 10.017, 17.953], [5.027, 3.379, 18.015], [4.803, 6.97, 14.592], [1.573, 8.203, 13.616], [0.078, 2.263, 14.173], [2.965, 4.512, 16.399], [4.817, 1.355, 13.801], [2.51, 6.242, 15.014], [3.464, 9.743, 15.964], [4.502, 9.184, 13.99], [5.081, 5.119, 15.714], [10.002, 1.134, 12.327], [0.782, 9.36, 13.2], [0.381, 0.981, 16.525], [0.01, 10.314, 14.103], [0.896, 4.364, 15.917], [9.9, 5.329, 16.828], [3.383, 1.956, 14.314], [10.052, 1.609, 19.332], [1.188, 4.14, 13.757]]}, "structure_after_r2SCAN": {"cell_angstrom": [10.5, 10.5, 29.0], "elements": "O Si O Si O O O O O O Si O Si O O O O Si O Si O O O Si O O Si O O O O Si Si Si O O Si O Si O O O O O O O Si Si Si O Si O Si Si O Si O O O O Si O Si Si O O O O O O Si O O Hf O O Hf Hf Hf Hf O Hf O O Hf O Hf Hf Hf Hf O Hf O O O Hf O O Hf Hf O O O O O O O O O O O Hf Hf O O O O O Hf O Hf Hf O Hf Hf O O O Hf O O O O O O O Hf O O O O O O O O Yb O O Yb O O Yb O O Yb Be O O O Yb Be O Yb", "tags": "0111001110100100101001000110011000001110001100011101000001111011111110112112122221121222211112211221122221221212112122212112111222211211111212111111111111111111111", "positions_angstrom": [[3.092, 1.121, 7.718], [1.199, 8.919, 10.541], [5.254, 6.035, 10.1], [7.056, 10.368, 10.779], [2.183, 6.984, 5.927], [3.866, 6.94, 7.968], [1.694, 2.374, 9.507], [0.053, 7.694, 10.308], [8.304, -0.016, 11.741], [9.058, 6.115, 8.636], [5.306, 10.293, 13.236], [5.565, 9.463, 7.56], [1.804, 0.98, 8.684], [5.742, 4.443, 12.148], [3.583, 2.873, 5.904], [0.832, 9.074, 6.566], [9.71, 2.157, 10.131], [8.568, 6.41, 7.126], [1.759, 10.028, 9.459], [7.041, 9.083, 8.121], [3.903, 4.361, 8.201], [0.264, 4.753, 9.834], [1.005, 6.893, 8.239], [4.42, 4.039, 6.687], [9.868, 6.897, 6.236], [6.351, 6.84, 12.799], [6.283, 1.72, 14.353], [9.535, 0.22, 5.557], [8.294, 2.97, 8.187], [2.258, 0.897, 14.723], [5.654, 10.242, 11.66], [8.001, 0.454, 6.09], [0.483, 0.132, 6.292], [3.167, 1.306, 6.113], [6.786, 10.088, 5.352], [8.024, 4.979, 6.503], [2.499, 6.5, 11.55], [3.938, 6.377, 12.38], [7.26, 3.902, 12.325], [7.524, 7.674, 7.368], [7.779, 2.079, 5.912], [0.487, 0.898, 7.739], [7.056, 9.096, 9.734], [8.298, 4.968, 12.93], [7.997, 10.326, 7.619], [5.934, 3.531, 6.894], [3.774, 6.914, 6.323], [8.143, 2.444, 9.701], [0.54, 3.217, 10.295], [2.47, 8.06, 11.047], [7.532, 3.424, 6.835], [1.326, 5.8, 12.325], [3.947, 5.738, 9.074], [5.308, 9.598, 5.963], [4.627, 8.132, 5.612], [0.841, 7.464, 6.715], [4.285, 0.281, 5.545], [7.088, 1.228, 9.842], [6.76, 7.517, 15.395], [0.608, 9.918, 11.686], [0.599, 1.08, 14.916], [4.343, 5.45, 5.859], [10.491, 6.319, 9.365], [5.412, 5.984, 11.746], [7.736, 3.527, 10.827], [10.073, 6.76, 14.866], [0.774, 2.997, 11.856], [2.743, 5.678, 10.139], [6.659, 0.139, 14.115], [1.712, 0.873, 5.481], [1.178, 7.348, 14.82], [6.174, 2.178, 15.852], [3.609, 3.071, 21.492], [6.148, 8.056, 17.426], [9.752, 4.65, 18.758], [8.81, 8.317, 23.447], [1.222, 8.186, 18.071], [10.106, 3.066, 23.075], [2.195, 8.318, 21.974], [4.858, 3.066, 23.076], [6.33, 10.066, 21.685], [6.163, 1.416, 17.853], [7.247, 10.036, 17.817], [8.859, 6.566, 21.489], [8.641, 10.163, 19.321], [8.809, 1.319, 23.447], [10.106, 6.566, 23.075], [10.108, 10.065, 23.076], [7.443, 1.316, 21.971], [6.265, 4.762, 17.048], [2.41, 8.304, 19.818], [3.535, 2.96, 19.312], [4.896, 1.343, 19.475], [8.858, 10.065, 21.49], [3.56, 8.319, 23.45], [8.631, 3.154, 19.386], [4.465, 8.078, 16.381], [3.56, 4.823, 23.451], [2.194, 4.82, 21.975], [3.698, 6.636, 19.322], [4.946, 8.488, 19.115], [0.75, 4.817, 23.497], [3.56, 1.32, 23.449], [8.81, 4.818, 23.448], [1.081, 6.568, 21.686], [2.409, 6.51, 17.846], [8.86, 3.067, 21.488], [6.003, 8.316, 23.495], [7.479, 1.33, 19.789], [6.332, 3.066, 21.686], [-0.048, 9.707, 18.695], [4.858, 10.066, 23.076], [1.027, 1.123, 18.241], [7.549, 6.476, 17.722], [6.002, 1.316, 23.498], [7.476, 3.123, 17.781], [1.081, 3.067, 21.688], [1.081, 10.068, 21.687], [7.444, 4.816, 21.971], [7.907, 8.31, 19.832], [2.193, 1.318, 21.975], [8.663, 6.435, 19.367], [10.115, 7.07, 18.107], [7.443, 8.317, 21.972], [3.829, 10.126, 19.287], [1.399, 8.416, 16.071], [5.228, 6.144, 18.164], [3.609, 10.068, 21.491], [4.857, 6.566, 23.075], [6.33, 6.566, 21.684], [3.61, 6.569, 21.491], [7.51, 4.838, 19.947], [4.702, 0.159, 17.264], [0.752, 8.317, 23.499], [2.209, 2.771, 17.821], [2.363, 1.233, 19.88], [8.027, 6.446, 14.267], [2.915, 4.805, 19.857], [7.911, 5.053, 15.619], [0.752, 1.316, 23.499], [2.928, 3.423, 14.429], [6.002, 4.815, 23.497], [7.167, 2.59, 13.304], [2.356, 10.024, 17.853], [4.867, 3.442, 17.894], [4.689, 6.999, 14.533], [1.437, 8.241, 13.533], [-0.025, 2.335, 14.124], [2.875, 4.547, 16.34], [4.697, 1.387, 13.686], [2.408, 6.275, 14.92], [3.329, 9.768, 15.88], [4.356, 9.21, 13.898], [4.966, 5.165, 15.635], [9.918, 1.18, 12.285], [0.673, 9.414, 13.14], [0.244, 1.026, 16.458], [-0.076, 10.378, 14.037], [0.819, 4.41, 15.854], [9.775, 5.322, 16.727], [3.271, 1.997, 14.227], [9.903, 1.608, 19.213], [1.095, 4.202, 13.708]]}, "run_times": ["melt and quench of 2 cells with the learned potential PET-MAD, 64 runs (163 atoms): 3,358 to 9,322 s each on 4 vCPUs (AMD EPYC).", "r²SCAN relaxation in VASP, 128 runs (163 atoms): 1,114 to 22,033 s each on 16 vCPUs (AMD EPYC, Intel Xeon).", "HSE06 single point in VASP, 4 runs (163 atoms): 1,211 to 2,397 s each on 16 vCPUs (AMD EPYC, Intel Xeon)."]}